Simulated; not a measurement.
{"material": "amorphous B₂O₃ on 4H-SiC", "family": "amorphous insulators on GaN and silicon carbide", "design": {"channel": "4H-SiC", "host": "B", "guest": null, "share": 0.1, "nitrogen": 0}, "what": "one periodic stack of amorphous B₂O₃ and 4H-SiC(0001), with two interfaces", "formula": "B50C120H24O87Si120", "method": "Quenched from the melt with the learned potential PET-MAD, and partly relaxed in r²SCAN with the channel's inner planes held. The barriers use this stack's line-up, HSE06 edges for the channel, and dielectric-dependent PBE0 edges for the vibrating glass. The channel is two mirrored halves, whose backs are capped with hydrogen and face each other across a gap.", "check_against_measurements": {"summary": "Barriers for holes were compared with 18 photoemission values from three groups, mostly of simple oxides on GaN. A change of insulator within one group's values was 0.63 eV off, against 1.03 eV for predicting no change, but among the metal oxides alone it was hardly better than predicting no change. Barriers for electrons failed the same check (1.6 eV off, no better than no change), and oxynitrides, the interface's own dipole and the other properties are unchecked.", "properties": {"barrier for holes": {"bar": "missed, with an error in a change of 0.63 eV, where 0.5 was allowed and predicting no change gives 1.03", "least_change_taken_as_resolved": "0.65 eV"}}, "failed": {"barrier for electrons": "an error in a change of 1.63 eV, against a bar of 0.50 and 1.60 for predicting no change"}}, "known_limit": "Against 12 measured cases on GaN and SiC, ten of this method's conduction edges were within about 0.8 eV, as often high as low. MgO's was about 3 eV too low, and that of an oxide of Al and Ti 1.5 eV too high. So a change in the barrier for electrons between insulators was no better than predicting none.", "caveats": ["By our own rule, a cell is partly crystallised if its cations' strongest Bragg peak is over half a perfect crystal's. Glassy ones have 0.15 to 0.4 of it, and some lie between.", "The hybrid's gaps of these glasses can miss those of real films by about 2 eV either way. Silica's is 9.9 eV against a measured 8.9 (Afanas'ev and Stesmans, 2000), and MgO's barriers on GaN are 2.3 eV for holes and 0.1 for electrons, against a measured 1.2 and 2.8 (Supardan and colleagues, 2019)."], "quench_ps": 13.8, "partly_crystallised": false, "strongest_bragg_peak_of_the_cations": 0.133, "barriers_ev": {"electrons": 3.839, "holes": 3.408}, "r2scan_gap_at_one_k_point_ev": 3.148, "largest_force_left_ev_angstrom": 0.149, "structure_from_learned_potential": {"lattice_angstrom": [[9.228, 5.328, 0.0], [-9.228, 5.328, 0.0], [0.0, 0.0, 48.015]], "sites_fractional": [["Si", 0.997, 0.5006, 0.5689], ["Si", 0.163, 0.8307, 0.5718], ["Si", 0.9966, 0.9956, 0.5702], ["Si", 0.1671, 0.3415, 0.5703], ["Si", 0.3314, 0.6646, 0.5695], ["Si", 0.3342, 0.1761, 0.5711], ["Si", 0.4982, 0.4989, 0.5698], ["Si", 0.6673, 0.8431, 0.5716], ["Si", 0.493, 0.0037, 0.5731], ["Si", 0.6674, 0.336, 0.5702], ["Si", 0.8333, 0.6734, 0.5701], ["Si", 0.8317, 0.1638, 0.57], ["C", 0.166, 0.6677, 0.5573], ["C", 0.3285, 0.0031, 0.5593], ["C", 0.1634, 0.1693, 0.5591], ["C", 0.3342, 0.5011, 0.5561], ["C", 0.4972, 0.8377, 0.5593], ["C", 0.5016, 0.3352, 0.5566], ["C", 0.6638, 0.6714, 0.5589], ["C", 0.8337, 0.0003, 0.5566], ["C", 0.6639, 0.1659, 0.5585], ["C", 0.8316, 0.5045, 0.5575], ["C", 0.0013, 0.8338, 0.5568], ["C", 0.997, 0.3329, 0.5573], ["Si", 0.1665, 0.6672, 0.5181], ["Si", 0.3324, 0.0005, 0.519], ["Si", 0.1659, 0.1671, 0.5188], ["Si", 0.3335, 0.5, 0.5176], ["Si", 0.4998, 0.8347, 0.5189], ["Si", 0.5003, 0.3334, 0.5179], ["Si", 0.666, 0.6679, 0.5187], ["Si", 0.8334, 0.9998, 0.5179], ["Si", 0.6655, 0.1659, 0.5187], ["Si", 0.8329, 0.501, 0.5181], ["Si", 0.0007, 0.8333, 0.518], ["Si", 0.9995, 0.3329, 0.5181], ["C", 0.1667, 0.5, 0.5053], ["C", 0.3333, 0.8333, 0.5053], ["C", 0.1667, 1.0, 0.5053], ["C", 0.3333, 0.3333, 0.5053], ["C", 0.5, 0.6667, 0.5053], ["C", 0.5, 0.1667, 0.5053], ["C", 0.6667, 0.5, 0.5053], ["C", 0.8333, 0.8333, 0.5053], ["C", 0.6667, 1.0, 0.5053], ["C", 0.8333, 0.3333, 0.5053], ["C", 0.0, 0.6667, 0.5053], ["C", 0.0, 0.1667, 0.5053], ["Si", 0.1667, 0.5, 0.4659], ["Si", 0.3333, 0.8333, 0.4659], ["Si", 0.1667, 1.0, 0.4659], ["Si", 0.3333, 0.3333, 0.4659], ["Si", 0.5, 0.6667, 0.4659], ["Si", 0.5, 0.1667, 0.4659], ["Si", 0.6667, 0.5, 0.4659], ["Si", 0.8333, 0.8333, 0.4659], ["Si", 0.6667, 1.0, 0.4659], ["Si", 0.8333, 0.3333, 0.4659], ["Si", 0.0, 0.6667, 0.4659], ["Si", 0.0, 0.1667, 0.4659], ["C", 0.1667, 0.6667, 0.4527], ["C", 0.3333, 0.0, 0.4527], ["C", 0.1667, 0.1667, 0.4527], ["C", 0.3333, 0.5, 0.4527], ["C", 0.5, 0.8333, 0.4527], ["C", 0.5, 0.3333, 0.4527], ["C", 0.6667, 0.6667, 0.4527], ["C", 0.8333, 0.0, 0.4527], ["C", 0.6667, 0.1667, 0.4527], ["C", 0.8333, 0.5, 0.4527], ["C", 0.0, 0.8333, 0.4527], ["C", 0.0, 0.3333, 0.4527], ["Si", 0.1667, 0.6667, 0.4134], ["Si", 0.3333, 0.0, 0.4134], ["Si", 0.1667, 0.1667, 0.4134], ["Si", 0.3333, 0.5, 0.4134], ["Si", 0.5, 0.8333, 0.4134], ["Si", 0.5, 0.3333, 0.4134], ["Si", 0.6667, 0.6667, 0.4134], ["Si", 0.8333, 0.0, 0.4134], ["Si", 0.6667, 0.1667, 0.4134], ["Si", 0.8333, 0.5, 0.4134], ["Si", 0.0, 0.8333, 0.4134], ["Si", 0.0, 0.3333, 0.4134], ["C", 1.0, 0.5, 0.4004], ["C", 0.1667, 0.8333, 0.4004], ["C", 0.0, 0.0, 0.4004], ["C", 0.1667, 0.3333, 0.4004], ["C", 0.3333, 0.6667, 0.4004], ["C", 0.3333, 0.1667, 0.4004], ["C", 0.5, 0.5, 0.4004], ["C", 0.6667, 0.8333, 0.4004], ["C", 0.5, 1.0, 0.4004], ["C", 0.6667, 0.3333, 0.4004], ["C", 0.8333, 0.6667, 0.4004], ["C", 0.8333, 0.1667, 0.4004], ["Si", 1.0, 0.5, 0.361], ["Si", 0.1667, 0.8333, 0.361], ["Si", 0.0, 0.0, 0.361], ["Si", 0.1667, 0.3333, 0.361], ["Si", 0.3333, 0.6667, 0.361], ["Si", 0.3333, 0.1667, 0.361], ["Si", 0.5, 0.5, 0.361], ["Si", 0.6667, 0.8333, 0.361], ["Si", 0.5, 1.0, 0.361], ["Si", 0.6667, 0.3333, 0.361], ["Si", 0.8333, 0.6667, 0.361], ["Si", 0.8333, 0.1667, 0.361], ["C", 0.1667, 0.6667, 0.3479], ["C", 0.3333, 0.0, 0.3479], ["C", 0.1667, 0.1667, 0.3479], ["C", 0.3333, 0.5, 0.3479], ["C", 0.5, 0.8333, 0.3479], ["C", 0.5, 0.3333, 0.3479], ["C", 0.6667, 0.6667, 0.3479], ["C", 0.8333, 0.0, 0.3479], ["C", 0.6667, 0.1667, 0.3479], ["C", 0.8333, 0.5, 0.3479], ["C", 0.0, 0.8333, 0.3479], ["C", 0.0, 0.3333, 0.3479], ["H", 0.1667, 0.6667, 0.3256], ["H", 0.3333, 0.0, 0.3256], ["H", 0.1667, 0.1667, 0.3256], ["H", 0.3333, 0.5, 0.3256], ["H", 0.5, 0.8333, 0.3256], ["H", 0.5, 0.3333, 0.3256], ["H", 0.6667, 0.6667, 0.3256], ["H", 0.8333, 0.0, 0.3256], ["H", 0.6667, 0.1667, 0.3256], ["H", 0.8333, 0.5, 0.3256], ["H", 0.0, 0.8333, 0.3256], ["H", 0.0, 0.3333, 0.3256], ["Si", 0.0003, 0.4949, 0.0002], ["Si", 0.1597, 0.8301, 0.9995], ["Si", 0.0027, 0.0038, 0.0013], ["Si", 0.1638, 0.3366, 0.001], ["Si", 0.3327, 0.6704, 0.9995], ["Si", 0.3243, 0.1646, 0.9985], ["Si", 0.5026, 0.506, 0.9999], ["Si", 0.6667, 0.8281, 0.0009], ["Si", 0.5079, 0.0025, 0.9985], ["Si", 0.6651, 0.3352, 0.9985], ["Si", 0.8389, 0.6714, 0.0015], ["Si", 0.8283, 0.1642, 0.0007], ["C", 0.1646, 0.6658, 0.0127], ["C", 0.3339, 0.9989, 0.0101], ["C", 0.1664, 0.1711, 0.014], ["C", 0.3338, 0.5033, 0.0126], ["C", 0.5011, 0.8342, 0.0128], ["C", 0.4961, 0.3331, 0.0109], ["C", 0.6695, 0.6655, 0.0142], ["C", 0.8316, 0.9982, 0.0127], ["C", 0.6654, 0.1699, 0.0132], ["C", 0.8342, 0.4997, 0.0123], ["C", 0.0019, 0.8375, 0.0147], ["C", 0.9957, 0.3294, 0.0141], ["Si", 0.1663, 0.6666, 0.0522], ["Si", 0.3336, 0.9998, 0.0514], ["Si", 0.167, 0.1677, 0.0528], ["Si", 0.3336, 0.5008, 0.0523], ["Si", 0.4999, 0.8336, 0.0523], ["Si", 0.499, 0.3331, 0.0516], ["Si", 0.6672, 0.6664, 0.053], ["Si", 0.8329, 0.9995, 0.0524], ["Si", 0.6662, 0.1675, 0.0524], ["Si", 0.8334, 0.4994, 0.0521], ["Si", 0.0005, 0.8341, 0.0531], ["Si", 0.9989, 0.3324, 0.0529], ["C", 0.1667, 0.5, 0.0654], ["C", 0.3333, 0.8333, 0.0654], ["C", 0.1667, 1.0, 0.0654], ["C", 0.3333, 0.3333, 0.0654], ["C", 0.5, 0.6667, 0.0654], ["C", 0.5, 0.1667, 0.0654], ["C", 0.6667, 0.5, 0.0654], ["C", 0.8333, 0.8333, 0.0654], ["C", 0.6667, 1.0, 0.0654], ["C", 0.8333, 0.3333, 0.0654], ["C", 0.0, 0.6667, 0.0654], ["C", 0.0, 0.1667, 0.0654], ["Si", 0.1667, 0.5, 0.1049], ["Si", 0.3333, 0.8333, 0.1049], ["Si", 0.1667, 1.0, 0.1049], ["Si", 0.3333, 0.3333, 0.1049], ["Si", 0.5, 0.6667, 0.1049], ["Si", 0.5, 0.1667, 0.1049], ["Si", 0.6667, 0.5, 0.1049], ["Si", 0.8333, 0.8333, 0.1049], ["Si", 0.6667, 1.0, 0.1049], ["Si", 0.8333, 0.3333, 0.1049], ["Si", 0.0, 0.6667, 0.1049], ["Si", 0.0, 0.1667, 0.1049], ["C", 0.1667, 0.6667, 0.118], ["C", 0.3333, 0.0, 0.118], ["C", 0.1667, 0.1667, 0.118], ["C", 0.3333, 0.5, 0.118], ["C", 0.5, 0.8333, 0.118], ["C", 0.5, 0.3333, 0.118], ["C", 0.6667, 0.6667, 0.118], ["C", 0.8333, 0.0, 0.118], ["C", 0.6667, 0.1667, 0.118], ["C", 0.8333, 0.5, 0.118], ["C", 0.0, 0.8333, 0.118], ["C", 0.0, 0.3333, 0.118], ["Si", 0.1667, 0.6667, 0.1573], ["Si", 0.3333, 0.0, 0.1573], ["Si", 0.1667, 0.1667, 0.1573], ["Si", 0.3333, 0.5, 0.1573], ["Si", 0.5, 0.8333, 0.1573], ["Si", 0.5, 0.3333, 0.1573], ["Si", 0.6667, 0.6667, 0.1573], ["Si", 0.8333, 0.0, 0.1573], ["Si", 0.6667, 0.1667, 0.1573], ["Si", 0.8333, 0.5, 0.1573], ["Si", 0.0, 0.8333, 0.1573], ["Si", 0.0, 0.3333, 0.1573], ["C", 1.0, 0.5, 0.1703], ["C", 0.1667, 0.8333, 0.1703], ["C", 0.0, 0.0, 0.1703], ["C", 0.1667, 0.3333, 0.1703], ["C", 0.3333, 0.6667, 0.1703], ["C", 0.3333, 0.1667, 0.1703], ["C", 0.5, 0.5, 0.1703], ["C", 0.6667, 0.8333, 0.1703], ["C", 0.5, 1.0, 0.1703], ["C", 0.6667, 0.3333, 0.1703], ["C", 0.8333, 0.6667, 0.1703], ["C", 0.8333, 0.1667, 0.1703], ["Si", 1.0, 0.5, 0.2098], ["Si", 0.1667, 0.8333, 0.2098], ["Si", 0.0, 0.0, 0.2098], ["Si", 0.1667, 0.3333, 0.2098], ["Si", 0.3333, 0.6667, 0.2098], ["Si", 0.3333, 0.1667, 0.2098], ["Si", 0.5, 0.5, 0.2098], ["Si", 0.6667, 0.8333, 0.2098], ["Si", 0.5, 1.0, 0.2098], ["Si", 0.6667, 0.3333, 0.2098], ["Si", 0.8333, 0.6667, 0.2098], ["Si", 0.8333, 0.1667, 0.2098], ["C", 0.1667, 0.6667, 0.2229], ["C", 0.3333, 0.0, 0.2229], ["C", 0.1667, 0.1667, 0.2229], ["C", 0.3333, 0.5, 0.2229], ["C", 0.5, 0.8333, 0.2229], ["C", 0.5, 0.3333, 0.2229], ["C", 0.6667, 0.6667, 0.2229], ["C", 0.8333, 0.0, 0.2229], ["C", 0.6667, 0.1667, 0.2229], ["C", 0.8333, 0.5, 0.2229], ["C", 0.0, 0.8333, 0.2229], ["C", 0.0, 0.3333, 0.2229], ["H", 0.1667, 0.6667, 0.2452], ["H", 0.3333, 0.0, 0.2452], ["H", 0.1667, 0.1667, 0.2452], ["H", 0.3333, 0.5, 0.2452], ["H", 0.5, 0.8333, 0.2452], ["H", 0.5, 0.3333, 0.2452], ["H", 0.6667, 0.6667, 0.2452], ["H", 0.8333, 0.0, 0.2452], ["H", 0.6667, 0.1667, 0.2452], ["H", 0.8333, 0.5, 0.2452], ["H", 0.0, 0.8333, 0.2452], ["H", 0.0, 0.3333, 0.2452], ["B", 0.7808, 0.495, 0.7689], ["B", 0.1683, 0.5768, 0.7049], ["B", 0.2896, 0.7873, 0.8953], ["O", 0.6212, 0.2547, 0.8286], ["B", 0.3231, 0.8522, 0.7615], ["O", 0.4734, 0.9494, 0.7034], ["O", 0.3093, 0.258, 0.6905], ["O", 0.8494, 0.1541, 0.6902], ["O", 0.208, 0.33, 0.7495], ["O", 0.5038, 0.2963, 0.9266], ["O", 0.0366, 0.3562, 0.9261], ["O", 0.1822, 0.3777, 0.604], ["B", 0.3511, 0.6508, 0.7737], ["B", 0.4331, 0.8067, 0.6984], ["B", 0.7135, 0.3012, 0.6282], ["B", 0.4975, 0.0438, 0.8763], ["B", 0.6551, 0.1516, 0.8356], ["O", 0.9309, 0.4798, 0.9034], ["O", 0.8514, 0.9395, 0.6842], ["O", 0.9024, 0.323, 0.7255], ["B", 0.4323, 0.0207, 0.7216], ["O", 0.9779, 0.9637, 0.604], ["B", 0.5756, 0.6789, 0.689], ["O", 0.0928, 0.1174, 0.8769], ["B", 0.6811, 0.0649, 0.9518], ["O", 0.5185, 0.5398, 0.966], ["O", 0.4954, 0.5604, 0.7051], ["O", 0.5422, 0.7871, 0.6882], ["B", 0.9508, 0.0663, 0.8709], ["O", 0.3425, 0.9586, 0.7438], ["O", 0.1245, 0.8116, 0.9658], ["O", 0.2499, 0.8372, 0.7858], ["B", 0.1258, 0.7653, 0.633], ["O", 0.6719, 0.342, 0.6039], ["B", 0.8837, 0.556, 0.9183], ["B", 0.8399, 0.0747, 0.8225], ["O", 0.2087, 0.0059, 0.6876], ["O", 0.1265, 0.096, 0.9249], ["O", 0.6062, 0.4119, 0.7046], ["O", 0.7409, 0.4936, 0.9253], ["O", 0.6237, 0.1747, 0.6403], ["O", 0.2889, 0.7145, 0.9189], ["O", 0.7239, 0.3772, 0.7862], ["B", 0.4535, 0.2159, 0.903], ["O", 0.843, 0.0127, 0.8912], ["O", 0.8241, 0.1424, 0.604], ["O", 0.0161, 0.1187, 0.7649], ["O", 0.8895, 0.8631, 0.7703], ["O", 0.2118, 0.7551, 0.8321], ["B", 0.3708, 0.6963, 0.9378], ["O", 0.0093, 0.4736, 0.9662], ["O", 0.2134, 0.5268, 0.644], ["O", 0.8623, 0.6861, 0.9678], ["O", 0.4791, 0.165, 0.7184], ["B", 0.4864, 0.0806, 0.6318], ["B", 0.9475, 0.462, 0.7333], ["O", 0.9933, 0.4905, 0.6023], ["O", 0.7048, 0.263, 0.6955], ["O", 0.393, 0.5557, 0.766], ["O", 0.7757, 0.1575, 0.8248], ["O", 0.2838, 0.1502, 0.965], ["O", 0.1583, 0.2956, 0.6606], ["O", 0.4546, 0.4011, 0.7419], ["O", 0.566, 0.0382, 0.8528], ["O", 0.3831, 0.766, 0.7563], ["B", 0.8801, 0.6392, 0.8292], ["O", 0.2848, 0.6412, 0.7988], ["O", 0.3468, 0.2136, 0.6047], ["O", 0.396, 0.3543, 0.6459], ["O", 0.9728, 0.6606, 0.8505], ["B", 0.1182, 0.7164, 0.8537], ["B", 0.3508, 0.4289, 0.7524], ["B", 0.9461, 0.508, 0.6276], ["B", 0.8214, 0.0409, 0.6738], ["O", 0.0218, 0.0161, 0.9675], ["O", 0.8442, 0.2329, 0.895], ["B", 0.1489, 0.091, 0.9524], ["B", 0.224, 0.1237, 0.7023], ["B", 0.9897, 0.734, 0.9532], ["O", 0.0122, 0.6352, 0.6405], ["O", 0.1983, 0.8397, 0.6556], ["O", 0.1473, 0.3474, 0.9671], ["O", 0.9001, 0.8339, 0.6458], ["B", 0.1816, 0.1329, 0.8988], ["O", 0.684, 0.8803, 0.6054], ["O", 0.3852, 0.076, 0.6499], ["O", 0.0847, 0.5731, 0.7268], ["O", 0.3178, 0.6416, 0.6032], ["O", 0.9121, 0.7492, 0.8108], ["O", 0.7596, 0.6099, 0.7732], ["O", 0.6621, 0.3363, 0.9646], ["B", 0.8513, 0.7405, 0.7849], ["O", 0.5371, 0.1744, 0.8886], ["O", 0.3211, 0.178, 0.8921], ["B", 0.2372, 0.512, 0.6168], ["B", 0.246, 0.743, 0.8057], ["O", 0.6901, 0.6926, 0.6734], ["B", 0.8167, 0.2456, 0.7036], ["O", 0.1501, 0.1027, 0.7265], ["B", 0.5183, 0.4547, 0.7168], ["O", 0.1206, 0.4546, 0.689], ["O", 0.4867, 0.6796, 0.931], ["B", 0.266, 0.9788, 0.6643], ["O", 0.3288, 0.6792, 0.9657], ["B", 0.2874, 0.2991, 0.6651], ["B", 0.0641, 0.3939, 0.9532], ["O", 0.8628, 0.5037, 0.7467], ["B", 0.5577, 0.6729, 0.9542], ["O", 0.2938, 0.7, 0.6996], ["B", 0.9156, 0.9968, 0.778], ["O", 0.8297, 0.0079, 0.7979], ["O", 0.5465, 0.0093, 0.9648], ["O", 0.6907, 0.0365, 0.9247], ["O", 0.4694, 0.0057, 0.6071], ["O", 0.1552, 0.8185, 0.6059], ["B", 0.796, 0.0933, 0.9043], ["O", 0.8418, 0.7, 0.604], ["O", 0.839, 0.3926, 0.6411], ["B", 0.7601, 0.0143, 0.6192], ["O", 0.4842, 0.4762, 0.6037], ["B", 0.9358, 0.3581, 0.9083], ["B", 0.4068, 0.3471, 0.6179], ["B", 0.9031, 0.8309, 0.6179], ["B", 0.7003, 0.3809, 0.8142], ["B", 0.8124, 0.82, 0.6677], ["O", 0.4024, 0.9202, 0.8897], ["O", 0.982, 0.6955, 0.9261], ["O", 0.8086, 0.1501, 0.9666], ["B", 0.5973, 0.2799, 0.7065], ["O", 0.1664, 0.7248, 0.8801], ["O", 0.6547, 0.8021, 0.9669], ["O", 0.9188, 0.0617, 0.8434], ["B", 0.1266, 0.1819, 0.7463], ["B", 0.6363, 0.375, 0.9385], ["O", 0.7681, 0.02, 0.6469], ["O", 0.755, 0.5083, 0.8284], ["B", 0.1618, 0.4247, 0.6645]]}, "structure_after_r2scan": {"lattice_angstrom": [[9.228, 5.328, 0.0], [-9.228, 5.328, 0.0], [0.0, 0.0, 48.015]], "sites_fractional": [["Si", 0.9962, 0.4974, 0.5695], ["Si", 0.1645, 0.8289, 0.5719], ["Si", 0.9969, 0.9933, 0.5703], ["Si", 0.1665, 0.3369, 0.5699], ["Si", 0.3291, 0.6597, 0.5705], ["Si", 0.3349, 0.1729, 0.571], ["Si", 0.4981, 0.4959, 0.5701], ["Si", 0.667, 0.8398, 0.5713], ["Si", 0.4947, 0.0005, 0.5728], ["Si", 0.6672, 0.3338, 0.5703], ["Si", 0.8341, 0.6712, 0.5704], ["Si", 0.8332, 0.1616, 0.5701], ["C", 0.1653, 0.6648, 0.5577], ["C", 0.3299, 0.0009, 0.5593], ["C", 0.1638, 0.1661, 0.559], ["C", 0.3344, 0.4989, 0.5564], ["C", 0.4957, 0.833, 0.5595], ["C", 0.5019, 0.3331, 0.5566], ["C", 0.6642, 0.6685, 0.5591], ["C", 0.8341, 0.9981, 0.5565], ["C", 0.6652, 0.1643, 0.5587], ["C", 0.8317, 0.5022, 0.5577], ["C", 0.0022, 0.832, 0.5569], ["C", 0.9973, 0.3311, 0.5573], ["Si", 0.1664, 0.6666, 0.5184], ["Si", 0.3326, 0.0002, 0.5191], ["Si", 0.1659, 0.1663, 0.5188], ["Si", 0.3337, 0.4999, 0.5179], ["Si", 0.4991, 0.8334, 0.5191], ["Si", 0.5004, 0.3331, 0.518], ["Si", 0.666, 0.6671, 0.5188], ["Si", 0.8336, 0.9995, 0.518], ["Si", 0.6659, 0.1658, 0.5188], ["Si", 0.833, 0.5007, 0.5183], ["Si", 0.0008, 0.833, 0.5181], ["Si", 0.9994, 0.3325, 0.5181], ["C", 0.1667, 0.5, 0.5053], ["C", 0.3333, 0.8333, 0.5053], ["C", 0.1667, 1.0, 0.5053], ["C", 0.3333, 0.3333, 0.5053], ["C", 0.5, 0.6667, 0.5053], ["C", 0.5, 0.1667, 0.5053], ["C", 0.6667, 0.5, 0.5053], ["C", 0.8333, 0.8333, 0.5053], ["C", 0.6667, 1.0, 0.5053], ["C", 0.8333, 0.3333, 0.5053], ["C", 0.0, 0.6667, 0.5053], ["C", 0.0, 0.1667, 0.5053], ["Si", 0.1667, 0.5, 0.4659], ["Si", 0.3333, 0.8333, 0.4659], ["Si", 0.1667, 1.0, 0.4659], ["Si", 0.3333, 0.3333, 0.4659], ["Si", 0.5, 0.6667, 0.4659], ["Si", 0.5, 0.1667, 0.4659], ["Si", 0.6667, 0.5, 0.4659], ["Si", 0.8333, 0.8333, 0.4659], ["Si", 0.6667, 1.0, 0.4659], ["Si", 0.8333, 0.3333, 0.4659], ["Si", 0.0, 0.6667, 0.4659], ["Si", 0.0, 0.1667, 0.4659], ["C", 0.1667, 0.6667, 0.4527], ["C", 0.3333, 0.0, 0.4527], ["C", 0.1667, 0.1667, 0.4527], ["C", 0.3333, 0.5, 0.4527], ["C", 0.5, 0.8333, 0.4527], ["C", 0.5, 0.3333, 0.4527], ["C", 0.6667, 0.6667, 0.4527], ["C", 0.8333, 0.0, 0.4527], ["C", 0.6667, 0.1667, 0.4527], ["C", 0.8333, 0.5, 0.4527], ["C", 0.0, 0.8333, 0.4527], ["C", 0.0, 0.3333, 0.4527], ["Si", 0.1667, 0.6667, 0.4134], ["Si", 0.3333, 0.0, 0.4134], ["Si", 0.1667, 0.1667, 0.4134], ["Si", 0.3333, 0.5, 0.4134], ["Si", 0.5, 0.8333, 0.4134], ["Si", 0.5, 0.3333, 0.4134], ["Si", 0.6667, 0.6667, 0.4134], ["Si", 0.8333, 0.0, 0.4134], ["Si", 0.6667, 0.1667, 0.4134], ["Si", 0.8333, 0.5, 0.4134], ["Si", 0.0, 0.8333, 0.4134], ["Si", 0.0, 0.3333, 0.4134], ["C", 1.0, 0.5, 0.4004], ["C", 0.1667, 0.8333, 0.4004], ["C", 0.0, 0.0, 0.4004], ["C", 0.1667, 0.3333, 0.4004], ["C", 0.3333, 0.6667, 0.4004], ["C", 0.3333, 0.1667, 0.4004], ["C", 0.5, 0.5, 0.4004], ["C", 0.6667, 0.8333, 0.4004], ["C", 0.5, 1.0, 0.4004], ["C", 0.6667, 0.3333, 0.4004], ["C", 0.8333, 0.6667, 0.4004], ["C", 0.8333, 0.1667, 0.4004], ["Si", 1.0, 0.5, 0.361], ["Si", 0.1667, 0.8333, 0.361], ["Si", 0.0, 0.0, 0.361], ["Si", 0.1667, 0.3333, 0.361], ["Si", 0.3333, 0.6667, 0.361], ["Si", 0.3333, 0.1667, 0.361], ["Si", 0.5, 0.5, 0.361], ["Si", 0.6667, 0.8333, 0.361], ["Si", 0.5, 1.0, 0.361], ["Si", 0.6667, 0.3333, 0.361], ["Si", 0.8333, 0.6667, 0.361], ["Si", 0.8333, 0.1667, 0.361], ["C", 0.1667, 0.6667, 0.3479], ["C", 0.3333, 0.0, 0.3479], ["C", 0.1667, 0.1667, 0.3479], ["C", 0.3333, 0.5, 0.3479], ["C", 0.5, 0.8333, 0.3479], ["C", 0.5, 0.3333, 0.3479], ["C", 0.6667, 0.6667, 0.3479], ["C", 0.8333, 0.0, 0.3479], ["C", 0.6667, 0.1667, 0.3479], ["C", 0.8333, 0.5, 0.3479], ["C", 0.0, 0.8333, 0.3479], ["C", 0.0, 0.3333, 0.3479], ["H", 0.1667, 0.6667, 0.3256], ["H", 0.3333, 0.0, 0.3256], ["H", 0.1667, 0.1667, 0.3256], ["H", 0.3333, 0.5, 0.3256], ["H", 0.5, 0.8333, 0.3256], ["H", 0.5, 0.3333, 0.3256], ["H", 0.6667, 0.6667, 0.3256], ["H", 0.8333, 0.0, 0.3256], ["H", 0.6667, 0.1667, 0.3256], ["H", 0.8333, 0.5, 0.3256], ["H", 0.0, 0.8333, 0.3256], ["H", 0.0, 0.3333, 0.3256], ["Si", 0.0011, 0.4944, 0.0003], ["Si", 0.1612, 0.8298, 0.9995], ["Si", 0.0035, 0.0031, 0.0012], ["Si", 0.1649, 0.3359, 0.0011], ["Si", 0.3335, 0.6696, 0.9995], ["Si", 0.3257, 0.1643, 0.9985], ["Si", 0.5037, 0.5057, 0.9999], ["Si", 0.668, 0.8282, 0.0009], ["Si", 0.5099, 0.0025, 0.9983], ["Si", 0.6666, 0.3348, 0.9989], ["Si", 0.8399, 0.6703, 0.0011], ["Si", 0.8303, 0.1645, 0.0011], ["C", 0.1657, 0.6656, 0.0126], ["C", 0.3355, 0.9988, 0.0099], ["C", 0.1674, 0.1705, 0.014], ["C", 0.3348, 0.5028, 0.0126], ["C", 0.5019, 0.8338, 0.0127], ["C", 0.4972, 0.3329, 0.0108], ["C", 0.671, 0.6655, 0.0141], ["C", 0.8329, 0.9981, 0.0128], ["C", 0.6666, 0.1697, 0.0133], ["C", 0.8351, 0.4994, 0.0123], ["C", 0.0024, 0.8368, 0.0145], ["C", 0.9971, 0.3295, 0.0143], ["Si", 0.1663, 0.6664, 0.0522], ["Si", 0.334, 0.9996, 0.0513], ["Si", 0.167, 0.1676, 0.0527], ["Si", 0.3337, 0.5006, 0.0522], ["Si", 0.5, 0.8334, 0.0521], ["Si", 0.499, 0.333, 0.0516], ["Si", 0.6676, 0.6664, 0.0528], ["Si", 0.8332, 0.9993, 0.0524], ["Si", 0.6664, 0.1674, 0.0523], ["Si", 0.8337, 0.4994, 0.0521], ["Si", 0.0004, 0.8339, 0.0529], ["Si", 0.999, 0.3323, 0.0529], ["C", 0.1667, 0.5, 0.0654], ["C", 0.3333, 0.8333, 0.0654], ["C", 0.1667, 1.0, 0.0654], ["C", 0.3333, 0.3333, 0.0654], ["C", 0.5, 0.6667, 0.0654], ["C", 0.5, 0.1667, 0.0654], ["C", 0.6667, 0.5, 0.0654], ["C", 0.8333, 0.8333, 0.0654], ["C", 0.6667, 1.0, 0.0654], ["C", 0.8333, 0.3333, 0.0654], ["C", 0.0, 0.6667, 0.0654], ["C", 0.0, 0.1667, 0.0654], ["Si", 0.1667, 0.5, 0.1049], ["Si", 0.3333, 0.8333, 0.1049], ["Si", 0.1667, 1.0, 0.1049], ["Si", 0.3333, 0.3333, 0.1049], ["Si", 0.5, 0.6667, 0.1049], ["Si", 0.5, 0.1667, 0.1049], ["Si", 0.6667, 0.5, 0.1049], ["Si", 0.8333, 0.8333, 0.1049], ["Si", 0.6667, 1.0, 0.1049], ["Si", 0.8333, 0.3333, 0.1049], ["Si", 0.0, 0.6667, 0.1049], ["Si", 0.0, 0.1667, 0.1049], ["C", 0.1667, 0.6667, 0.118], ["C", 0.3333, 0.0, 0.118], ["C", 0.1667, 0.1667, 0.118], ["C", 0.3333, 0.5, 0.118], ["C", 0.5, 0.8333, 0.118], ["C", 0.5, 0.3333, 0.118], ["C", 0.6667, 0.6667, 0.118], ["C", 0.8333, 0.0, 0.118], ["C", 0.6667, 0.1667, 0.118], ["C", 0.8333, 0.5, 0.118], ["C", 0.0, 0.8333, 0.118], ["C", 0.0, 0.3333, 0.118], ["Si", 0.1667, 0.6667, 0.1573], ["Si", 0.3333, 0.0, 0.1573], ["Si", 0.1667, 0.1667, 0.1573], ["Si", 0.3333, 0.5, 0.1573], ["Si", 0.5, 0.8333, 0.1573], ["Si", 0.5, 0.3333, 0.1573], ["Si", 0.6667, 0.6667, 0.1573], ["Si", 0.8333, 0.0, 0.1573], ["Si", 0.6667, 0.1667, 0.1573], ["Si", 0.8333, 0.5, 0.1573], ["Si", 0.0, 0.8333, 0.1573], ["Si", 0.0, 0.3333, 0.1573], ["C", 1.0, 0.5, 0.1703], ["C", 0.1667, 0.8333, 0.1703], ["C", 0.0, 0.0, 0.1703], ["C", 0.1667, 0.3333, 0.1703], ["C", 0.3333, 0.6667, 0.1703], ["C", 0.3333, 0.1667, 0.1703], ["C", 0.5, 0.5, 0.1703], ["C", 0.6667, 0.8333, 0.1703], ["C", 0.5, 1.0, 0.1703], ["C", 0.6667, 0.3333, 0.1703], ["C", 0.8333, 0.6667, 0.1703], ["C", 0.8333, 0.1667, 0.1703], ["Si", 1.0, 0.5, 0.2098], ["Si", 0.1667, 0.8333, 0.2098], ["Si", 0.0, 0.0, 0.2098], ["Si", 0.1667, 0.3333, 0.2098], ["Si", 0.3333, 0.6667, 0.2098], ["Si", 0.3333, 0.1667, 0.2098], ["Si", 0.5, 0.5, 0.2098], ["Si", 0.6667, 0.8333, 0.2098], ["Si", 0.5, 1.0, 0.2098], ["Si", 0.6667, 0.3333, 0.2098], ["Si", 0.8333, 0.6667, 0.2098], ["Si", 0.8333, 0.1667, 0.2098], ["C", 0.1667, 0.6667, 0.2229], ["C", 0.3333, 0.0, 0.2229], ["C", 0.1667, 0.1667, 0.2229], ["C", 0.3333, 0.5, 0.2229], ["C", 0.5, 0.8333, 0.2229], ["C", 0.5, 0.3333, 0.2229], ["C", 0.6667, 0.6667, 0.2229], ["C", 0.8333, 0.0, 0.2229], ["C", 0.6667, 0.1667, 0.2229], ["C", 0.8333, 0.5, 0.2229], ["C", 0.0, 0.8333, 0.2229], ["C", 0.0, 0.3333, 0.2229], ["H", 0.1667, 0.6667, 0.2452], ["H", 0.3333, 0.0, 0.2452], ["H", 0.1667, 0.1667, 0.2452], ["H", 0.3333, 0.5, 0.2452], ["H", 0.5, 0.8333, 0.2452], ["H", 0.5, 0.3333, 0.2452], ["H", 0.6667, 0.6667, 0.2452], ["H", 0.8333, 0.0, 0.2452], ["H", 0.6667, 0.1667, 0.2452], ["H", 0.8333, 0.5, 0.2452], ["H", 0.0, 0.8333, 0.2452], ["H", 0.0, 0.3333, 0.2452], ["B", 0.8319, 0.4668, 0.7714], ["B", 0.221, 0.5399, 0.7065], ["B", 0.3099, 0.804, 0.8973], ["O", 0.6749, 0.2564, 0.8348], ["B", 0.3537, 0.8042, 0.7713], ["O", 0.4782, 0.8911, 0.7131], ["O", 0.3301, 0.2255, 0.6898], ["O", 0.9016, 0.1814, 0.6829], ["O", 0.2266, 0.2821, 0.7536], ["O", 0.5133, 0.3111, 0.9273], ["O", 0.0426, 0.3583, 0.9261], ["O", 0.1781, 0.3653, 0.6036], ["B", 0.3759, 0.5945, 0.778], ["B", 0.4804, 0.7672, 0.7072], ["B", 0.7152, 0.3033, 0.6282], ["B", 0.5161, 0.0538, 0.8816], ["B", 0.6745, 0.1305, 0.8395], ["O", 0.9603, 0.4941, 0.9003], ["O", 0.9011, 0.9621, 0.6829], ["O", 0.912, 0.3407, 0.7187], ["B", 0.4445, 0.9686, 0.7307], ["O", 0.9795, 0.961, 0.6043], ["B", 0.6531, 0.6738, 0.7003], ["O", 0.0991, 0.1168, 0.8769], ["B", 0.6883, 0.0695, 0.9518], ["O", 0.5209, 0.5408, 0.9661], ["O", 0.5768, 0.5449, 0.7136], ["O", 0.6115, 0.7766, 0.7026], ["B", 0.9555, 0.0545, 0.8707], ["O", 0.3747, 0.919, 0.7557], ["O", 0.1263, 0.8108, 0.9658], ["O", 0.2786, 0.7758, 0.796], ["B", 0.1479, 0.7579, 0.6324], ["O", 0.6684, 0.3396, 0.6042], ["B", 0.9027, 0.5568, 0.9169], ["B", 0.8388, 0.0292, 0.8219], ["O", 0.2247, 0.9707, 0.6872], ["O", 0.1296, 0.0858, 0.9246], ["O", 0.6366, 0.3553, 0.7104], ["O", 0.7611, 0.4785, 0.9243], ["O", 0.6394, 0.1703, 0.6389], ["O", 0.2886, 0.7086, 0.9183], ["O", 0.7645, 0.3549, 0.7899], ["B", 0.4623, 0.23, 0.9038], ["O", 0.8501, 0.0164, 0.891], ["O", 0.8309, 0.1388, 0.6041], ["O", 0.0182, 0.0698, 0.7627], ["O", 0.8582, 0.8137, 0.7642], ["O", 0.199, 0.6386, 0.8379], ["B", 0.371, 0.6931, 0.9378], ["O", 0.0104, 0.4721, 0.9662], ["O", 0.2079, 0.4972, 0.645], ["O", 0.8641, 0.6821, 0.9672], ["O", 0.4793, 0.1081, 0.7241], ["B", 0.5006, 0.0738, 0.6315], ["B", 0.0011, 0.457, 0.7341], ["O", 0.9868, 0.481, 0.6029], ["O", 0.6907, 0.1722, 0.6988], ["O", 0.4221, 0.5069, 0.7677], ["O", 0.7593, 0.0968, 0.8237], ["O", 0.2855, 0.1488, 0.965], ["O", 0.1922, 0.2728, 0.6574], ["O", 0.4684, 0.3438, 0.7433], ["O", 0.5846, 0.0336, 0.8593], ["O", 0.4114, 0.7194, 0.7634], ["B", 0.9229, 0.6488, 0.8258], ["O", 0.3025, 0.5666, 0.8027], ["O", 0.352, 0.2078, 0.6048], ["O", 0.4335, 0.3431, 0.6466], ["O", 0.0299, 0.7211, 0.8449], ["B", 0.1447, 0.7095, 0.8535], ["B", 0.3717, 0.3774, 0.7547], ["B", 0.9485, 0.5085, 0.6283], ["B", 0.8621, 0.0524, 0.6704], ["O", 0.0238, 0.015, 0.9674], ["O", 0.8565, 0.2401, 0.8939], ["B", 0.1509, 0.087, 0.9523], ["B", 0.2432, 0.0914, 0.7016], ["B", 0.9928, 0.7322, 0.9529], ["O", 0.0303, 0.6344, 0.6411], ["O", 0.2449, 0.8227, 0.6531], ["O", 0.1485, 0.346, 0.9672], ["O", 0.9262, 0.8288, 0.6462], ["B", 0.1878, 0.134, 0.8989], ["O", 0.6841, 0.8765, 0.605], ["O", 0.4042, 0.0681, 0.6509], ["O", 0.1443, 0.5521, 0.728], ["O", 0.3078, 0.6288, 0.6043], ["O", 0.9146, 0.7291, 0.8046], ["O", 0.7861, 0.5653, 0.7675], ["O", 0.667, 0.3357, 0.9651], ["B", 0.8501, 0.701, 0.7788], ["O", 0.5471, 0.1885, 0.8897], ["O", 0.3304, 0.1931, 0.893], ["B", 0.2318, 0.4958, 0.6172], ["B", 0.2587, 0.6605, 0.8123], ["O", 0.7701, 0.7037, 0.6838], ["B", 0.8371, 0.2352, 0.6996], ["O", 0.1682, 0.0684, 0.7258], ["B", 0.5629, 0.4164, 0.7223], ["O", 0.1618, 0.4161, 0.6911], ["O", 0.489, 0.6807, 0.9312], ["B", 0.2912, 0.956, 0.664], ["O", 0.329, 0.6772, 0.9656], ["B", 0.319, 0.276, 0.6645], ["B", 0.0664, 0.3933, 0.9533], ["O", 0.9522, 0.4881, 0.7578], ["B", 0.5607, 0.674, 0.9544], ["O", 0.359, 0.6409, 0.7008], ["B", 0.9081, 0.9509, 0.7749], ["O", 0.8378, 0.9657, 0.7972], ["O", 0.5529, 0.0111, 0.9646], ["O", 0.703, 0.0481, 0.9245], ["O", 0.475, 0.9989, 0.6069], ["O", 0.1591, 0.8167, 0.6061], ["B", 0.8068, 0.1008, 0.9039], ["O", 0.8472, 0.6975, 0.6043], ["O", 0.8332, 0.403, 0.6421], ["B", 0.7687, 0.0086, 0.6185], ["O", 0.485, 0.4708, 0.6041], ["B", 0.9518, 0.3656, 0.9066], ["B", 0.4233, 0.3408, 0.6182], ["B", 0.9162, 0.8286, 0.6183], ["B", 0.7552, 0.372, 0.8179], ["B", 0.864, 0.8305, 0.671], ["O", 0.4273, 0.9388, 0.8979], ["O", 0.99, 0.6967, 0.9257], ["O", 0.8144, 0.1529, 0.9669], ["B", 0.6017, 0.213, 0.7112], ["O", 0.2065, 0.7706, 0.8779], ["O", 0.6579, 0.8033, 0.9669], ["O", 0.9205, 0.0252, 0.8433], ["B", 0.1399, 0.1385, 0.7466], ["B", 0.6482, 0.3761, 0.9388], ["O", 0.7842, 0.005, 0.6461], ["O", 0.8283, 0.5051, 0.8302], ["B", 0.1838, 0.3932, 0.6644]]}, "definitions": "The barrier for holes is the channel's valence edge less the insulator's, and that for electrons is the insulator's conduction edge less the channel's. By our own rule, the glass's valence edge passes over one filled level for every 20 anions, which in oxides usually puts it 0.2 to 0.7 eV under the highest, and with nitrogen can put it further. Its conduction edge passes over up to as many empty levels that are spread over fewer than ten atoms.", "run_times": ["r²SCAN and HSE06 on the channel's crystal (8 atoms): 8 s on 16 vCPUs (Intel Xeon).", "melt, quench and vibrations of the glass with PET-MAD, 6 runs (130 atoms): 1,594 to 1,760 s each on 4 vCPUs (Intel Xeon).", "r²SCAN relaxation of the glass in the DFT code, 6 runs (130 atoms): 505 to 1,236 s each on 16 vCPUs (AMD EPYC, Intel Xeon).", "levels of the glass in the DFT code, once with HSE06 and twice with dielectric-dependent PBE0, 6 runs (130 atoms): 222 to 370 s each on 16 vCPUs (AMD EPYC, Intel Xeon).", "melt and quench of the insulator on the channel with PET-MAD, 10 runs (305 atoms): 872 to 2,175 s each on 16 vCPUs (AMD EPYC, Intel Xeon).", "r²SCAN relaxation of the stack in the DFT code, 10 runs (401 atoms): 221 to 956 s each on 16 vCPUs (AMD EPYC, Intel Xeon)."]}